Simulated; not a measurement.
{"formula": "PtTiS4", "space_group": "C2/m", "property": "spin–orbit splittings at the band edges", "method": {"name": "r²SCAN with spin–orbit coupling", "program": "dft", "known_error": "In our tests on 11 semiconductors with no atom heavier than tellurium, r²SCAN's split-off energies were typically 5% under the measured ones (in Carrier and Wei, arXiv:cond-mat/0403409), while its gaps are usually too narrow, and its spin splittings have had only one test against measurement (Sakano et al., arXiv:1205.3005)."}, "notes": ["The bands, and so the gap, were made self-consistent with spin–orbit coupling, with no atom moved.", "The crystal has an inversion, which with time reversal keeps every level twofold, so no band's spins are split.", "Coordinates of k are in the reciprocal axes of the conventional cell."], "caution": "The crystal's structure or ground state is in some doubt; see the notes after the results.", "structure": {"cell": {"a": 12.703, "b": 3.473, "c": 5.854, "beta": 115.46}, "sites": [["Pt", "2a", 0, 0, 0], ["Ti", "2d", 0, 0.5, 0.5], ["S", "4i", 0.1222, 0, 0.449], ["S", "4i", 0.3803, 0, 0.0444]], "relaxed_in": "r²SCAN+rVV10", "starting_structure": "a calculated one from the Open Quantum Materials Database"}, "values": {"r²SCAN_gap_without_the_coupling_eV": 0.46, "r²SCAN_gap_with_the_coupling_eV": 0.48, "valence_top_at": "near k = (0, 0, 0.46)", "conduction_bottom_at": "near k = (1.12, 0.26, −0.25)", "valence_spin_splitting_meV": 0, "valence_spin_splitting_coefficient_α_eV_Å": 0, "conduction_spin_splitting_meV": 0, "conduction_spin_splitting_coefficient_α_eV_Å": 0}, "ground_state": {"method": "r²SCAN+rVV10", "program": "dft", "energy_above_hull_meV_per_atom": 81, "magnetic_order": "none"}, "notes_on_the_results": {"notes": ["Without the coupling, neither edge is a threefold level that lies clear of the other bands, so no split-off energy is given.", "The remaining notes are on the crystal's structure and ground state.", "In r²SCAN+rVV10, a gap as narrow as this crystal's is often half the real one, or less."]}, "run_times": {"this_property": ["r²SCAN single point, 2 runs (6 atoms): 5 s (80 k-points) and 10 s (384 k-points) on 4 vCPUs (AMD EPYC).", "r²SCAN single point with band energies (6 atoms, 192 k-points, bands at 282 k-points): 4 s on 16 vCPUs (AMD EPYC).", "r²SCAN single point with band energies, 2 runs (6 atoms, 192 k-points): 6 s (bands at 15 k-points) and 7 s (bands at 20 k-points) on 4 vCPUs (AMD EPYC).", "r²SCAN+SOC single point with band energies (6 atoms, 135 k-points, with a search for the band edges over many further k-points): 7 s on 16 vCPUs (AMD EPYC).", "Together these used 4.8 vCPU-minutes."]}}